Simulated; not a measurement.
{"formula": "MnAgZn2", "space_group": "Fm-3m", "property": "relaxed structure and formation energy", "method": {"name": "r²SCAN", "program": "dft", "known_error": "On magnetic metals in our tests, it missed measured formation enthalpies by 0.08 eV per atom and volumes by 2% on average. Its competing phases and elements may have used any of our builds. Put on one zero, their energies agreed within 0.13 meV per atom in nine of ten, but about one magnetic run in fifty ended in another state."}, "notes": ["A learned potential took the relaxation's first steps, and DFT finished it. No distortion of lower symmetry was looked for, except any that an order of spins or orbitals brings, so the crystal may be unstable against one.", "The hull is built from a list of measured and predicted phases of these elements, in the same method. Most of those were relaxed by a learned potential and then loosely by DFT, which in a few left the potential's cell as it was.", "In our tests the cohesive energies of 22 transition metals missed by 0.4 eV per atom on average, and a compound carries its elements' errors in proportion.", "The states at the Fermi level are averaged over about 0.1 eV.", "The formation energy is relative to antiferromagnetic δ-Mn (lower in r²SCAN than its usual form), fcc Ag and hcp Zn.", "Our list of phases has no other structure of this formula, so none was compared.", "r²SCAN can give a metal moments that are too large, or that the real one lacks, and can choose the wrong order."], "values": {"formation_energy_eV_per_atom": -0.034, "energy_above_hull_meV_per_atom": 47, "cohesive_energy_eV_per_atom": 2.29, "band_gap_eV": 0.0, "states_at_fermi_level_per_eV_per_atom": 0.33, "unenhanced_sommerfeld_coefficient_mJ_per_K2_per_mol_of_atoms": 0.77, "density_g_per_cm3": 8.17, "volume_Å3_per_atom": 14.93, "magnetic_order": "ferromagnetic", "kind_of_order_is_decided_in_this_method": true, "net_moment_μB_per_formula_unit": 3.96, "dimensions_of_bonding": 3, "is_polar": false, "nearest_neighbours_Å": {"Ag–Zn": 2.69, "Mn–Zn": 2.69}, "neighbours": {"Mn": "8 Zn at 2.69 Å and 6 Ag at 3.10 Å", "Ag": "8 Zn at 2.69 Å and 6 Mn at 3.10 Å", "Zn": "4 Mn at 2.69 Å, 4 Ag at 2.69 Å and 6 Zn at 3.10 Å"}, "lowest_mixture_of_other_formulas": [{"formula": "Ag2Zn", "space_group": "P-62m", "share_of_atoms": 0.375, "formation_energy_eV_per_atom": -0.038, "structure_is_from": "Alexandria"}, {"formula": "MnZn2", "space_group": "P6_3/mmc", "share_of_atoms": 0.375, "formation_energy_eV_per_atom": -0.105, "structure_is_by_analogy": true}, {"formula": "MnZn", "space_group": "Pm-3m", "share_of_atoms": 0.25, "formation_energy_eV_per_atom": -0.111, "structure_is_from": "the Materials Project"}], "energy_above_that_mixture_meV_per_atom": 47}, "structure": {"cell": {"a": 6.204}, "sites": [["Mn", "4a", 0, 0, 0], ["Ag", "4b", 0.5, 0.5, 0.5], ["Zn", "8c", 0.25, 0.25, 0.25]], "relaxed_in": "r²SCAN", "before_relaxation": {"source": "a calculated one from the Open Quantum Materials Database", "space_group": "Fm-3m", "cell": {"a": 6.226}, "sites": [["Mn", "4a", 0, 0, 0], ["Ag", "4b", 0.5, 0.5, 0.5], ["Zn", "8c", 0.25, 0.25, 0.25]]}}, "run_times": {"relaxation_and_ground_state": ["The learned potential PET-OMat, first guess at the structure, which DFT may not use (4 atoms): 6 s on 4 vCPUs (AMD EPYC).", "r²SCAN single point, 6 runs (spin-polarised): from 6 s (4 atoms, 6×6×6 k-mesh) to 22 s (8 atoms, 720 k-points) on 4 vCPUs (Intel Xeon), summing to 81 s.", "r²SCAN single point, 3 runs (16 atoms, spin-polarised): from 12 s (256 k-points, light settings) to 34 s (432 k-points) on 16 vCPUs, summing to 61 s.", "r²SCAN relaxation (4 atoms, 9×9×9 k-mesh, spin-polarised, 4 steps): 8 s on 4 vCPUs (Intel Xeon).", "r²SCAN relaxation, 4 runs (spin-polarised): from 9 s (4 atoms, 15×15×15 k-mesh, 4 steps) to 27 s (16 atoms, 432 k-points, 4 steps) on 16 vCPUs (Intel Xeon), summing to 67 s.", "r²SCAN single point with band energies (4 atoms, 15×15×15 k-mesh, bands at 132 k-points, spin-polarised): 19 s on 4 vCPUs (Intel Xeon).", "Together these used 42 vCPU-minutes."]}}